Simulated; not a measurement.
{"layers_of": "NH2", "formula": "H2N", "series": "Only the coverage changes.", "face": "θ-CuAl₂(001)", "about": "Part of a network of reactions for the thermal atomic layer deposition of CuAl2 on itself. The slab was cut from the crystal at rev-vdW-DF2's lattice (a = 6.044, c = 4.870 Å), and is 7.1 Å thick, with its lowest 55% of atoms held and Al outermost. In rev-vdW-DF2 it had the lowest surface energy of 29 endings of 9 low-index faces that aren't polar, each in its smallest cell, at chemical potentials midway between those of the film's equilibria with its two neighbouring solids. In rev-vdW-DF2's tests of this slab with Cl, CO and an adatom, a finer k-mesh than the energies' moved an energy of adsorption by up to 0.07 eV (5.8%), a wider cell (where the site was the same) by 0.02 eV (1.8%), and more held layers by 0.10 eV (8.0%), where the percentages are of those energies' mean size. The film is taken to be this form of the crystal, though it may grow in another, or be amorphous.", "method": "Plane-wave PAW DFT in our DFT code. rev-vdW-DF2 made the structures and vibrations, from starts that learned potentials proposed, and r²SCAN+rVV10, optB88-vdW and RPBE are single points on those structures. optB88-vdW is close kin to rev-vdW-DF2, so their agreement shows little. RPBE has no dispersion, so it binds large fragments too weakly, to the slab and to each other. A star marks what is adsorbed. Energies are electronic, with no zero-point energy unless they say so. PET-MAD ran with D3 dispersion. The slab is Al64Cu24, with its lowest 48 atoms held, in a cell of 1.46 nm² by 25 Å, with a dipole correction. Its k-mesh is 3×3 for structures and 3×3 for energies, which are extrapolated from a Gaussian smearing of 0.2 eV. Each energy had a search for lower electronic states. rev-vdW-DF2's also tested for a magnet, and the other methods have spin only where it found one. Each layer is the lowest that was found with every copy whole and touching the slab, and with no atom of the slab over about 1.8 Å from its site. It has to repeat with the cell, so an order that doesn't fit is missed. Copies may not come within bonding distance, of about 1.25 single bonds, except by metal, Si or B atoms, or as bare P. Nothing here tests a layer against breaking up, or against a compound of the film.", "known_errors": ["Against 9 binding energies of H, O and small molecules on Ru, Rh and Ir, derived from measurements, the mean absolute error was 0.33 eV (29% of the mean size) in rev-vdW-DF2, 0.49 (43%) in r²SCAN+rVV10, 0.33 (29%) in optB88-vdW and 0.29 (25%) in RPBE. In rev-vdW-DF2, all of them were too strong. RPBE's error is mostly that of NH₃ and two alkanes, which it binds too weakly or not at all. In rev-vdW-DF2, 7 differences between them of over 0.2 eV (0.61 on average) were 25% off, and 100% had the right sign. So rev-vdW-DF2 missed our pass mark (0.2 eV and 25%, with differences under 50% off and 85% right in sign). Trends between faces are barely tested. No measured case had a halogen, a precursor or a large ligand, or was on Mo or a compound.", "Against the 7 densest layers seen in vacuum on Ru and Rh, the mean absolute error was 0.10 of a layer (17% of the mean size) in rev-vdW-DF2, 0.14 (23%) in r²SCAN+rVV10, 0.10 (17%) in optB88-vdW and 0.08 (14%) in RPBE. Ours end where one more molecule binds by under 30 kT, partly at assumed temperatures, and Cl's and Br's were 56% and 31% too dense in rev-vdW-DF2, though slow sticking may limit the measured ones. Against 2 measured falls of binding with coverage on Ru, the mean absolute error was 0.18 eV (41% of the mean size) in rev-vdW-DF2, 0.15 (34%) in r²SCAN+rVV10, 0.18 (40%) in optB88-vdW and 0.07 (16%) in RPBE. So rev-vdW-DF2 met our pass mark (20% in the layers, and 0.2 eV and 50% in the falls). No measured case was of a large ligand, or on Mo or a compound.", "For 42 random fragments and faces, a search twice as long from another seed differed by 0.010 eV a copy on average over 216 counts (4% of their mean change with coverage), and 0.24 at worst, where no atom of the slab had moved by over 0.8 Å. Where one had, it was 0.037 eV a copy on average over 69 counts (11% of their mean change with coverage), and 0.23 at worst.", "In 54 random cases with no spin in the narrower cells, VASP's r²SCAN+rVV10 gave the changes in a copy's mean energy with coverage within 0.011 eV of this program's on average (2.4% of their mean size), and 0.05 eV at worst."], "search": "At each count the learned potential PET-MAD began 80 to 112 relaxations, of ordered and random arrangements and of changes to the lowest. Another learned potential also ranked the lowest, with short anneals. DFT relaxed up to 7 of each count, and a lower one may exist.", "reaction": "NH3(g) → NH2* + 0.5 H2(g)", "how_to_read": "A further copy's energy is the mean for those added since the row before. Structures have z from the clean slab's highest atom. Distances between copies leave out H. Only the last listed copy vibrates, with everything else still, and it needn't be a typical one.", "clean_face_in_rev-vdW-DF2": {"sides_Å": [[12.09, 0.0], [0.0, 12.09]], "repeats_of_its_smallest_cell": 4, "work_function_eV": 4.06, "highest_atoms_Å": "Al 0.95 2.08 -2.29; Al 0.95 8.12 -2.29; Al 6.99 2.08 -2.29; Al 6.99 8.12 -2.29; Al 2.08 5.10 -2.29; Al 2.08 11.14 -2.29; Al 8.12 5.10 -2.29; Al 8.12 11.14 -2.29; Al 3.97 0.94 -2.29; Al 3.97 6.99 -2.29; Al 10.01 0.95 -2.29; Al 10.01 6.99 -2.29; Al 5.10 3.97 -2.29; Al 5.10 10.01 -2.29; Al 11.14 3.97 -2.29; Al 11.14 10.01 -2.29; Cu 3.02 3.02 -0.98; Cu 3.02 9.07 -0.98; Cu 9.07 3.02 -0.98; Cu 9.07 9.07 -0.98; Cu 0.00 0.00 -0.98; Cu 0.00 6.04 -0.98; Cu 6.05 0.00 -0.98; Cu 6.04 6.05 -0.98; Al 3.95 5.12 0.00; Al 3.95 11.16 0.00; Al 9.99 5.12 0.00; Al 9.99 11.16 0.00; Al 5.12 2.09 0.00; Al 5.12 8.14 0.00; Al 11.16 2.09 0.00; Al 11.16 8.14 0.00; Al 0.93 3.95 0.00; Al 0.92 9.99 0.00; Al 6.97 3.95 0.00; Al 6.97 9.99 0.00; Al 2.10 0.93 0.00; Al 2.10 6.97 0.00; Al 8.14 0.93 0.00; Al 8.14 6.97 0.00"}, "layers": [{"copies": 1, "per_nm²": 0.7, "each_further_copy_eV": {"rev-vdW-DF2": -1.25, "r²SCAN+rVV10": -1.5, "optB88-vdW": -1.3, "RPBE": -0.85, "range": "0.65 eV, 53% of their mean size (0.25 eV without RPBE)", "signs": "agree"}, "in_rev-vdW-DF2": {"copies_by_their_bonds": {"N to 2 Al": 1}, "bonds_to_the_slab_Å": {"N–Al": "1.98"}, "mean_bader_charge_e": -0.9, "work_function_eV": 3.74, "largest_move_of_a_slab_atom_Å": 0.22, "the_last_copy's_wavenumbers_cm-1": "193 346 423 559 765 785 1484 3302 3385", "structure_Å": "N 0.00 3.02 1.30; H -0.59 3.61 1.91; H 0.59 2.44 1.91"}}, {"copies": 4, "per_nm²": 2.7, "each_further_copy_eV": {"rev-vdW-DF2": -1.11, "r²SCAN+rVV10": -1.28, "optB88-vdW": -1.18, "RPBE": -0.72, "range": "0.56 eV, 52% of their mean size (0.17 eV without RPBE)", "signs": "agree"}, "mean_of_all_copies_eV": {"rev-vdW-DF2": -1.15, "r²SCAN+rVV10": -1.33, "optB88-vdW": -1.21, "RPBE": -0.75}, "in_rev-vdW-DF2": {"copies_by_their_bonds": {"N to 2 Al": 4}, "bonds_to_the_slab_Å": {"N–Al": "1.97 to 2.02"}, "to_the_nearest_other_copy_Å": "4.54 to 5.46", "mean_bader_charge_e": -0.91, "work_function_eV": 2.92, "largest_move_of_a_slab_atom_Å": 0.64, "the_last_copy's_wavenumbers_cm-1": "191 341 416 562 767 768 1475 3288 3376", "structure_Å": "N 9.05 12.08 1.28; H 9.62 12.65 1.92; H 8.45 11.48 1.85; N 3.42 7.61 1.68; H 3.16 8.50 2.13; H 3.58 6.91 2.41; N 0.23 3.20 1.30; H -0.39 3.71 1.94; H 0.77 2.53 1.86; N 8.90 6.19 1.31; H 9.52 6.75 1.91; H 8.39 5.53 1.91"}}, {"copies": 8, "per_nm²": 5.5, "each_further_copy_eV": {"rev-vdW-DF2": -0.93, "r²SCAN+rVV10": -1.03, "optB88-vdW": -1.0, "RPBE": -0.48, "range": "0.55 eV, 64% of their mean size (0.10 eV without RPBE)", "signs": "agree"}, "mean_of_all_copies_eV": {"rev-vdW-DF2": -1.04, "r²SCAN+rVV10": -1.18, "optB88-vdW": -1.1, "RPBE": -0.62}, "in_rev-vdW-DF2": {"copies_by_their_bonds": {"N to 2 Al": 8}, "bonds_to_the_slab_Å": {"N–Al": "1.97 to 2.05"}, "to_the_nearest_other_copy_Å": "3.09 to 4.29", "mean_bader_charge_e": -0.94, "work_function_eV": 2.26, "largest_move_of_a_slab_atom_Å": 0.71, "the_last_copy's_wavenumbers_cm-1": "193 301 396 577 764 791 1464 3245 3357", "structure_Å": "N 0.25 1.56 1.65; H 0.00 0.65 2.07; H 0.37 2.25 2.40; N 3.26 7.69 1.89; H 3.09 8.58 2.38; H 3.41 6.96 2.59; N 6.01 3.05 1.25; H 5.40 3.66 1.81; H 6.60 2.49 1.89; N 2.97 12.11 1.32; H 3.61 12.62 1.94; H 2.46 11.42 1.89; N 9.26 5.85 1.31; H 9.72 6.54 1.92; H 8.66 5.27 1.91; N 5.99 9.01 1.30; H 5.59 9.70 1.95; H 6.66 8.43 1.84; N 9.21 -0.18 1.28; H 9.72 0.46 1.90; H 8.58 -0.75 1.86; N 0.15 7.48 1.72; H -0.06 6.55 2.12; H 0.24 8.15 2.49"}}, {"copies": 12, "per_nm²": 8.2, "mean_of_all_copies_eV": {"rev-vdW-DF2": -0.92, "r²SCAN+rVV10": -1.01, "optB88-vdW": -1.01, "RPBE": -0.48}, "in_rev-vdW-DF2": {"copies_by_their_bonds": {"N to 2 Al": 11, "N to 1 Al": 1}, "bonds_to_the_slab_Å": {"N–Al": "1.91 to 2.07"}, "to_the_nearest_other_copy_Å": "2.75 to 3.15", "mean_bader_charge_e": -0.92, "work_function_eV": 2.15, "largest_move_of_a_slab_atom_Å": 1.05, "the_last_copy_is_bonded": "N to 1 Al", "the_last_copy's_wavenumbers_cm-1": "119 230 292 454 529 650 1499 3345 3429", "structure_Å": "N 4.96 5.93 1.76; H 4.63 5.87 2.74; H 5.97 5.75 1.75; N 8.81 0.22 1.28; H 9.34 0.79 1.96; H 8.14 -0.35 1.81; N 2.47 4.52 1.58; H 2.24 5.25 2.26; H 2.60 3.66 2.13; N 10.34 3.30 1.75; H 9.36 3.07 1.96; H 10.84 3.45 2.64; N 9.08 5.96 1.29; H 9.54 6.57 1.98; H 8.41 5.37 1.81; N 3.00 11.90 1.27; H 3.63 12.46 1.90; H 2.44 11.24 1.82; N 0.53 1.39 1.80; H 0.26 0.49 2.22; H 0.81 2.02 2.58; N 5.87 8.91 1.33; H 5.41 9.62 1.93; H 6.58 8.45 1.92; N 2.92 7.77 1.78; H 2.80 8.77 1.99; H 2.90 7.28 2.69; N 10.41 9.90 1.76; H 9.54 9.71 2.28; H 11.12 10.19 2.44; N 11.97 7.39 1.88; H 11.78 6.40 2.06; H 12.05 7.87 2.79; N 4.98 1.51 2.23; H 4.95 2.32 2.86; H 5.73 0.91 2.58"}}, {"copies": 16, "per_nm²": 10.9, "mean_of_all_copies_eV": {"rev-vdW-DF2": -0.85, "r²SCAN+rVV10": -0.91, "optB88-vdW": -0.95, "RPBE": -0.36}, "in_rev-vdW-DF2": {"copies_by_their_bonds": {"N to 2 Al": 11, "N to 1 Al": 5}, "bonds_to_the_slab_Å": {"N–Al": "1.91 to 2.14"}, "to_the_nearest_other_copy_Å": "2.70 to 3.08", "work_function_eV": 2.25, "largest_move_of_a_slab_atom_Å": 1.29, "the_last_copy_is_bonded": "N to 1 Al", "the_last_copy's_wavenumbers_cm-1": "200 266 386 448 559 696 1516 3374 3466", "structure_Å": "N 11.76 9.00 1.25; H 11.10 9.56 1.79; H 12.35 8.47 1.93; N 4.63 11.97 1.97; H 3.89 12.27 2.61; H 5.31 11.44 2.53; N 1.86 7.46 2.14; H 1.83 6.63 2.74; H 2.39 8.20 2.61; N 1.15 1.49 1.73; H 1.35 2.40 2.19; H 1.26 0.69 2.36; N 5.69 8.99 1.24; H 4.99 9.57 1.72; H 6.31 8.55 1.96; N 10.71 11.99 1.94; H 10.08 12.22 2.73; H 11.53 11.52 2.36; N 4.62 6.14 1.65; H 3.82 6.31 2.27; H 5.47 6.16 2.23; N 4.76 3.02 1.62; H 5.26 3.23 2.49; H 3.78 2.84 1.87; N 10.69 6.19 1.63; H 9.91 6.34 2.29; H 11.57 6.23 2.18; N 10.82 3.07 1.59; H 11.39 3.27 2.42; H 9.86 2.91 1.93; N 7.24 1.51 1.79; H 7.41 2.47 2.16; H 7.44 0.84 2.54; N 8.17 10.53 1.61; H 8.38 9.65 2.10; H 7.83 11.17 2.34; N 1.55 4.31 2.24; H 2.41 4.42 2.77; H 0.81 4.76 2.79; N 7.88 7.44 2.16; H 7.70 6.55 2.65; H 8.59 7.92 2.71; N 7.59 4.28 2.26; H 8.44 4.48 2.80; H 6.81 4.62 2.82; N 1.49 10.71 2.29; H 1.26 9.99 2.98; H 2.44 11.01 2.50"}}, {"copies": 18, "per_nm²": 12.3, "mean_of_all_copies_eV": {"rev-vdW-DF2": -0.74, "r²SCAN+rVV10": -0.81, "optB88-vdW": -0.84, "RPBE": -0.23}, "in_rev-vdW-DF2": {"copies_by_their_bonds": {"N to 2 Al": 11, "N to 1 Al": 7}, "bonds_to_the_slab_Å": {"N–Al": "1.89 to 2.02"}, "to_the_nearest_other_copy_Å": "2.70 to 2.97", "mean_bader_charge_e": -0.85, "work_function_eV": 2.45, "largest_move_of_a_slab_atom_Å": 1.28, "the_last_copy_is_bonded": "N to 1 Al", "the_last_copy's_wavenumbers_cm-1": "206 290 391 458 531 694 1486 3394 3501", "structure_Å": "N 5.67 2.79 1.13; H 6.32 2.24 1.73; H 5.01 3.33 1.77; N 1.48 1.43 2.26; H 0.59 1.57 2.76; H 2.19 1.87 2.84; N 1.64 7.48 2.17; H 0.84 6.98 2.58; H 2.42 7.15 2.74; N 4.08 0.26 1.47; H 3.43 0.57 2.21; H 4.98 0.09 1.93; N 7.70 4.69 1.79; H 7.53 4.09 2.61; H 7.61 5.68 2.11; N 10.37 3.22 2.05; H 9.85 2.70 2.76; H 11.15 3.72 2.50; N 4.12 9.30 2.00; H 3.34 8.86 2.50; H 4.89 9.50 2.65; N 10.28 6.14 1.52; H 9.77 6.41 2.37; H 11.20 5.77 1.84; N 7.93 1.22 1.99; H 8.14 2.04 2.57; H 7.34 0.56 2.52; N 1.63 10.70 1.69; H 1.60 10.00 2.44; H 1.46 11.64 2.08; N 10.65 0.42 1.45; H 11.54 0.06 1.80; H 9.98 0.53 2.22; N 7.71 7.54 2.24; H 6.99 8.02 2.79; H 8.60 7.80 2.68; N 11.56 8.94 1.20; H 12.23 8.59 1.91; H 10.92 9.57 1.71; N 6.42 10.83 2.73; H 5.58 11.02 3.27; H 7.16 10.65 3.41; N 8.76 10.52 1.42; H 8.95 9.53 1.62; H 8.84 11.04 2.30; N 0.72 4.59 2.13; H 0.90 3.69 2.59; H 1.44 5.21 2.49; N 4.85 6.63 1.80; H 5.80 6.29 2.00; H 4.43 6.81 2.72; N 3.72 4.24 2.32; H 3.86 4.69 3.22; H 2.95 3.57 2.40"}}, {"copies": 19, "per_nm²": 13.0, "mean_of_all_copies_eV": {"rev-vdW-DF2": -0.73, "r²SCAN+rVV10": -0.8, "optB88-vdW": -0.83, "RPBE": -0.22}, "in_rev-vdW-DF2": {"copies_by_their_bonds": {"N to 2 Al": 9, "N to 1 Al": 9, "N to 3 Al": 1}, "bonds_to_the_slab_Å": {"N–Al": "1.87 to 2.15"}, "to_the_nearest_other_copy_Å": "2.71 to 2.99", "mean_bader_charge_e": -0.85, "work_function_eV": 2.6, "largest_move_of_a_slab_atom_Å": 1.59, "the_last_copy_is_bonded": "N to 2 Al", "the_last_copy's_wavenumbers_cm-1": "281 449 461 602 785 945 1468 3187 3392", "structure_Å": "N 5.88 10.47 1.61; H 5.95 11.40 2.04; H 5.51 9.84 2.34; N 7.74 1.41 2.20; H 7.35 2.23 2.67; H 7.50 0.58 2.75; N 0.29 10.98 2.82; H 1.12 11.38 3.27; H -0.22 10.48 3.55; N 4.67 7.75 2.06; H 4.82 6.85 2.53; H 4.02 8.32 2.60; N 9.86 6.11 1.42; H 8.91 5.82 1.79; H 10.48 6.18 2.24; N 4.59 1.62 2.16; H 5.40 1.60 2.78; H 3.89 2.21 2.62; N 10.72 3.24 1.60; H 11.48 3.42 2.27; H 9.86 3.00 2.11; N 0.78 1.39 1.38; H 1.01 2.25 1.91; H 0.53 0.67 2.09; N 3.14 11.65 1.15; H 2.58 10.99 1.69; H 3.63 12.31 1.82; N 0.46 6.79 2.91; H 0.92 7.34 3.64; H 0.04 5.98 3.36; N 1.59 8.83 1.33; H 1.91 8.96 2.30; H 2.42 8.96 0.71; N 7.51 4.72 2.05; H 6.72 5.15 2.54; H 8.00 4.12 2.72; N 4.53 4.79 2.36; H 3.68 4.87 2.94; H 5.08 4.03 2.77; N 2.66 6.08 0.79; H 2.86 6.66 -0.06; H 3.21 6.50 1.56; N 1.40 3.95 2.19; H 2.29 3.52 2.45; H 1.34 4.79 2.77; N 10.91 8.91 1.60; H 10.09 9.40 2.03; H 11.32 8.37 2.39; N 8.63 10.30 2.90; H 8.29 9.84 3.74; H 9.03 11.19 3.16; N 10.14 0.28 1.38; H 10.78 -0.18 2.06; H 9.36 0.72 1.93; N 7.50 7.97 1.83; H 8.27 7.67 2.45; H 6.60 7.80 2.31"}}, {"copies": 20, "per_nm²": 13.7, "mean_of_all_copies_eV": {"rev-vdW-DF2": -0.63, "r²SCAN+rVV10": -0.7, "optB88-vdW": -0.72, "RPBE": -0.1}, "in_rev-vdW-DF2": {"copies_by_their_bonds": {"N to 2 Al": 13, "N to 1 Al": 7}, "bonds_to_the_slab_Å": {"N–Al": "1.88 to 2.02"}, "to_the_nearest_other_copy_Å": "2.64 to 2.92", "mean_bader_charge_e": -0.86, "work_function_eV": 2.42, "largest_move_of_a_slab_atom_Å": 1.54, "the_last_copy_is_bonded": "N to 2 Al", "the_last_copy's_wavenumbers_cm-1": "274 485 537 673 785 841 1485 3100 3395", "structure_Å": "N 0.41 11.24 2.91; H 1.24 11.63 3.36; H -0.08 10.70 3.63; N 0.71 6.89 2.96; H 1.53 6.86 3.58; H -0.06 7.21 3.55; N 11.13 9.10 1.65; H 10.25 9.56 1.90; H 11.50 8.69 2.52; N 5.54 7.83 1.61; H 5.23 6.90 1.96; H 5.12 8.51 2.25; N 5.70 10.66 1.65; H 5.61 11.58 2.12; H 5.71 10.00 2.43; N 0.98 1.62 1.41; H 1.24 2.52 1.85; H 0.75 0.97 2.17; N 10.24 6.27 1.53; H 9.43 6.28 2.14; H 11.06 6.13 2.14; N 4.78 4.90 2.26; H 3.83 4.88 2.65; H 5.32 4.27 2.87; N 1.64 4.17 2.28; H 2.35 3.68 2.83; H 1.26 4.94 2.85; N 10.35 0.68 1.54; H 9.58 1.12 2.05; H 10.98 0.26 2.26; N 8.66 10.70 1.56; H 8.54 9.79 2.09; H 8.64 11.40 2.30; N 4.74 1.59 2.50; H 5.34 1.61 3.33; H 3.94 2.19 2.70; N 7.36 1.23 1.56; H 7.85 1.88 2.22; H 7.24 0.33 2.01; N 8.18 8.31 2.88; H 7.50 8.30 3.64; H 9.08 8.05 3.26; N 11.02 3.49 1.50; H 11.84 3.71 2.09; H 10.23 3.23 2.11; N 7.45 5.83 1.65; H 7.86 5.76 2.59; H 6.45 5.72 1.89; N 8.24 3.45 2.69; H 8.89 4.09 3.16; H 7.44 3.39 3.34; N 1.77 9.13 1.40; H 2.10 9.18 2.38; H 2.61 9.23 0.78; N 3.13 -0.25 1.18; H 2.57 -0.88 1.77; H 3.66 0.35 1.86; N 2.75 6.38 0.94; H 3.21 6.81 0.12; H 3.42 6.41 1.72"}}, {"copies": 21, "per_nm²": 14.4, "mean_of_all_copies_eV": {"rev-vdW-DF2": -0.62, "r²SCAN+rVV10": -0.69, "optB88-vdW": -0.72, "RPBE": -0.08}, "in_rev-vdW-DF2": {"copies_by_their_bonds": {"N to 2 Al": 15, "N to 1 Al": 6}, "bonds_to_the_slab_Å": {"N–Al": "1.87 to 2.07"}, "to_the_nearest_other_copy_Å": "2.65 to 2.86", "work_function_eV": 2.31, "largest_move_of_a_slab_atom_Å": 1.65, "the_last_copy_is_bonded": "N to 2 Al", "the_last_copy's_wavenumbers_cm-1": "301 496 629 634 930 1084 1500 3070 3117", "structure_Å": "N 7.46 5.78 1.26; H 7.04 5.68 2.20; H 6.63 5.76 0.59; N 5.75 7.79 1.60; H 5.49 6.84 1.90; H 5.35 8.42 2.30; N 3.05 6.54 0.79; H 3.06 7.15 -0.05; H 3.65 7.05 1.46; N 4.30 4.70 2.23; H 4.40 3.81 2.73; H 3.97 5.40 2.91; N 8.37 3.59 2.88; H 9.05 4.15 3.39; H 7.51 3.62 3.44; N 4.72 1.41 2.59; H 5.25 1.61 3.45; H 3.79 1.83 2.69; N 1.31 4.75 1.79; H 2.22 4.57 2.24; H 0.58 4.52 2.46; N 8.30 8.01 3.00; H 7.59 7.95 3.73; H 9.20 7.76 3.41; N 0.83 7.00 3.24; H 0.85 6.23 3.91; H 0.99 7.86 3.77; N 7.48 1.13 1.78; H 7.87 1.84 2.43; H 7.55 0.23 2.24; N 1.72 8.79 1.36; H 2.27 8.93 2.22; H 2.41 8.91 0.58; N 10.26 6.07 1.57; H 9.38 6.03 2.09; H 11.00 6.13 2.29; N 1.26 1.61 1.74; H 1.60 2.51 2.08; H 1.17 0.96 2.53; N 5.80 10.60 1.69; H 5.72 11.49 2.20; H 5.81 9.91 2.45; N 3.16 11.66 1.19; H 2.56 10.92 1.56; H 3.62 12.12 2.01; N 10.92 3.20 1.66; H 10.02 2.94 2.08; H 11.53 3.33 2.47; N 8.74 10.56 1.84; H 8.77 11.23 2.62; H 8.61 9.64 2.34; N 11.12 8.87 1.77; H 10.26 9.30 2.10; H 11.51 8.32 2.56; N 10.64 0.43 1.92; H 11.30 -0.01 2.59; H 9.89 0.87 2.47; N 0.65 10.94 3.04; H 0.17 10.44 3.79; H 1.58 11.17 3.40; N 6.27 3.32 0.85; H 6.01 3.70 -0.08; H 5.74 3.91 1.53"}}], "denser_layers": "With 22 copies PET-MAD's relaxations left no such layer: one of the slab's atoms left its site (20 starts); two copies came within bonding distance (12 starts). DFT didn't try that count. So the last row is where the search ended, and a real layer may saturate before or after it.", "unevenness": "In rev-vdW-DF2 these counts lie above patches of a thinner and a denser layer: 18 (0.37 eV a cell), 20 (0.89 eV a cell). Either the copies gather into islands, or the denser layer rebuilds the face, or the cell or the search missed a lower arrangement.", "lower_structures": ["In rev-vdW-DF2, with 18 in the cell, a start in which one of the slab's atoms left its site ended 0.52 eV a cell lower, so that layer is at best metastable.", "In rev-vdW-DF2, with 20 in the cell, a start in which two copies came within bonding distance ended 0.32 eV a cell lower, so that layer is at best metastable.", "In rev-vdW-DF2, with 21 in the cell, a start in which one of the slab's atoms left its site ended 1.10 eV a cell lower, so that layer is at best metastable."], "whether_the_methods_agree_on_further_copies": {"margin_eV": 0.05, "on_each_member's_sign": {"agree": 3, "disagree": 0}, "on_each_pair's_order": {"agree": 3, "disagree": 0}}, "doubts": ["Some of these results are doubtful; see the notes after them."], "notes_on_the_results": {"doubts": ["With 12, 16, 18, 19, 20, 21 in the cell, atoms of the slab move by up to 1.6 Å, which the listed structures don't show. So those energies include a lifting of atoms or a rebuilding of the face, which wasn't searched for itself. They can lie several eV a cell above the lowest, so no further copy's energy is listed between such a row and the next."]}, "run_times": ["a search for a fragment's layers with the learned potential PET-MAD (160 atoms): 5,620 s on 16 vCPUs (AMD EPYC).", "anneals by molecular dynamics, and relaxations with a learned potential, and not DFT, 9 runs (91 to 151 atoms): 105 to 205 s each on one shared H100.", "relaxations with a learned potential, and not DFT, 9 runs (91 to 151 atoms): 1 to 3 s each on one shared H100.", "rev-vdW-DF2 relaxation of a slab in our DFT code, 39 runs (88 to 151 atoms): 45 to 373 s each on 16 vCPUs (AMD EPYC).", "rev-vdW-DF2 single point on a slab in our DFT code, with a search for lower electronic states, 11 runs (88 to 151 atoms): 29 to 340 s each on 16 vCPUs (AMD EPYC).", "r²SCAN+rVV10 single point on a slab in our DFT code, with a search for lower electronic states, 10 runs (88 to 151 atoms): 112 to 191 s each on 16 vCPUs (AMD EPYC).", "optB88-vdW single point on a slab in our DFT code, with a search for lower electronic states, 10 runs (88 to 151 atoms): 32 to 62 s each on 16 vCPUs (AMD EPYC).", "RPBE single point on a slab in our DFT code, with a search for lower electronic states, 10 runs (88 to 151 atoms): 30 to 47 s each on 16 vCPUs (AMD EPYC).", "rev-vdW-DF2 force constants of an adsorbate by finite differences in our DFT code, 9 runs (91 to 151 atoms): 375 to 526 s each on 16 vCPUs (AMD EPYC)."]}